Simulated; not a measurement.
{"formula": "NaTlUBr6", "space_group": "P-31c", "property": "electric field gradients and quadrupole couplings", "method": {"name": "r²SCAN+U (U = 1 eV on uranium)", "program": "dft", "known_error": "In our tests on 74 crystals, none a known magnet or with a U, 83 quadrupole couplings lay typically 10% from the measured ones, but small ones can be far off, and in four salts with nearly degenerate d orbitals Fe's Mössbauer splittings were mostly 1.6 to 3 times too large."}, "notes": ["The gradients are for atoms at rest. Vzz is the tensor's principal value of largest size. A coupling is the size of eQVzz/h, for the isotope's tabulated quadrupole moment Q (Stone, IAEA, INDC(NDS)-0833, 2021).", "Spin–orbit coupling is left out, which can move the gradients at and beside Tl and U. In our tests it moved some heavy elements' by next to nothing, and Bi's in Bi₂Se₃ by over half.", "We haven't compared a gradient at Tl with measurement, so the known error doesn't cover it.", "The gradients are those of the magnetic state, whose order, uneven filling of the orbitals or slight distortion can give a site a gradient or an asymmetry that the structure's symmetry forbids. Where it makes a site's atoms differ, the largest is given. An NQR line leaves out the hyperfine field of that order, which would split it.", "The remaining notes are on the crystal's structure and ground state.", "The ground state's moments on uranium are the spins alone, without the orbital moments that spin–orbit coupling brings. The real moments on uranium, and their order, may be quite different, or they may vanish.", "In our tests on UO₂, CeO₂ and CeF₃, the gap in r²SCAN+U was about 1 to 3 eV too narrow (against the measured gaps in Chen and Kaltsoyannis, J. Phys. Chem. C 126, 11426, 2022; Lukens et al., Chemical Science, 2023; and Itoh et al., Journal of Luminescence, 2009).", "With spin–orbit coupling a gap in r²SCAN+U is usually too narrow, so it needn't be nearer the real one than the gap without.", "r²SCAN+U can choose the wrong magnetic order, or give one to a crystal that really has none."], "caution": "The crystal's structure or ground state is in some doubt; see the notes after the results.", "values": {"sites": {"Na": {"Vzz_1e21_V_per_m2": 0.07, "asymmetry": 0.0, "isotope": "23Na", "quadrupole_coupling_size_MHz": 0.176, "highest_NQR_line_MHz": 0.088}, "Tl": {"Vzz_1e21_V_per_m2": -0.34, "asymmetry": 0.0}, "U": {"Vzz_1e21_V_per_m2": null}, "Br": {"Vzz_1e21_V_per_m2": 9.74, "asymmetry": 0.63, "Vzz_axis": "towards a neighbouring U", "isotope": "79Br", "quadrupole_coupling_size_MHz": 72.7, "highest_NQR_line_MHz": 38.7}}}, "structure": {"cell": {"a": 7.456, "c": 14.088}, "sites": [["Na", "2c", "1/3", "2/3", 0.25], ["Tl", "2b", 0, 0, 0], ["U", "2d", "2/3", "1/3", 0.25], ["Br", "12i", 0.0175, 0.3748, 0.634]], "relaxed_in": "r²SCAN+U (U = 1 eV on uranium)", "starting_structure": "a calculated one from the Alexandria database"}, "ground_state": {"method": "r²SCAN+U", "program": "dft", "energy_above_hull_meV_per_atom": 13, "magnetic_order": "ferromagnetic", "kind_of_order_is_decided_in_this_method": false}, "notes_on_the_results": {"notes": ["In 10²¹ V/m², Vzz comes out as +5.56 (asymmetry 0.00) at U. That isn't given as a value, since the f shell may be partly filled, and this calculation can't be relied on for which of its orbitals are filled.", "By Löwdin's projections, Br's p orbital along the axis of Vzz holds 1.70 electrons, and the two across it 1.84 each on average. These counts move charge from anions to cations, so they compare only between sites with like neighbours, and to about 0.03 electron. In our tests an imbalance of under 0.2 electron followed the gradient poorly.", "The remaining notes are on the crystal's structure and ground state.", "The magnetic order is undecided, since the lowest states are too close to rank with confidence. The spins lie 7.5 Å or more apart and hardly couple, so they would be paramagnetic at all but the lowest temperatures.", "The gap depends on the order: in r²SCAN+U and on the same k-points, another state, with opposed spins and no net moment, has a gap that is 0.09 eV wider.", "The electrons with a U may settle in several states, and this is the lowest that a search found in this cell."]}, "run_times": {"this_property": ["r²SCAN+U single point with electric field gradients (18 atoms, 75 k-points, spin-polarised): 52 s on 16 vCPUs (Intel Xeon).", "r²SCAN+U single point (18 atoms, 75 k-points, spin-polarised): 33 s on 16 vCPUs (Intel Xeon).", "Together these used 23 vCPU-minutes."]}}